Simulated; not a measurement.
{"formula": "ScZr2Zn6", "space_group": "P6/mmm", "property": "optical response and colour of a metal", "method": {"name": "r²SCAN", "program": "dft", "known_error": "In our tests on 21 metals, its reflectance near 633 nm missed the measured one by 4 percentage points in the median, but by 19 to 28 in copper, TiN and AuAl₂, and in an earlier test by 38 in VN."}, "notes": ["The spectrum is that of independent particles, without local fields or spin–orbit coupling. The free electrons' damping isn't calculated, but taken as 0.1 eV. The transitions between bands are smeared by 0.1 eV, and their lifetimes, which would smooth peaks and dips, are left out.", "A reflectance is a flat surface's at normal incidence, and the colour is that of its mirror reflection in daylight. They and ε are means over polarisations. The film is free-standing and has that mean ε, and the sunlight is AM1.5G. The sphere is far smaller than the wavelength, and a value for a range is a mean over photon energy.", "The lowest plasmon is taken as the first energy at which ε₁ rises through zero with an ε₂ under 2, or under 5 if that zero is sharp. The strongest peak of energy loss can lie far higher. Over 8 eV ε₁ often grazes zero, so the plasmon can be many eV wide, and another zero could have counted. Its energy hasn't been tested against measurement."], "values": {"unscreened_plasma_energy_of_free_electrons_eV": 4.02, "least_unscreened_plasma_energy_over_polarisations_eV": 3.57, "polarisation_of_plasmon_and_onset": "along c", "lowest_plasmon_eV": 15.04, "interband_onset_eV": null, "reflectance_percent": {"450 nm": 42, "550 nm": 46, "633 nm": 50, "650 nm": 51}, "permittivity_at_633_nm": {"ε1": -2.3, "ε2": 13}, "interband_ε2": {"0.5 eV": 61, "0.75 eV": 25, "1 eV": 24, "1.25 eV": 22, "1.5 eV": 21, "2 eV": 13, "3 eV": 9.1, "5 eV": 9.0}, "plasmonic_quality_−ε1/ε2_at_633_nm": 0.17, "colour_CIELAB": {"L*": 74, "a*": 1, "b*": 5, "C*": 5}, "sunlight_absorbed_by_an_opaque_piece_percent": 46, "daylight_through_a_10_nm_film_percent": 36, "width_of_hyperbolic_range_eV": 0.0, "absorption_of_a_small_sphere_in_water_um2_per_um3": {"400 to 700 nm": 20, "700 to 1350 nm": 6.9}, "mean_interband_ε2_from_800_to_2500_nm": 26}, "structure": {"cell": {"a": 7.429, "c": 3.209}, "sites": [["Sc", "1a", 0, 0, 0], ["Zr", "2c", "1/3", "2/3", 0], ["Zn", "6k", 0.3337, 0, 0.5]], "relaxed_in": "r²SCAN", "starting_structure": "a calculated one from the Alexandria database"}, "ground_state": {"method": "r²SCAN", "program": "dft", "energy_above_hull_meV_per_atom": 17, "magnetic_order": "none"}, "notes_on_the_results": {"notes": ["The free electrons' plasma energy is 4.02 eV (3.6 across c and 4.8 along c). The plasmon is given for light polarised along c, where the crystal conducts best. That polarisation's ε₁ first rises through zero at 3.10 eV, but with an ε₂ of 7.2 that is too damped to count as a plasmon. The lowest zero that is sharp, or has little loss, is the plasmon at 15.04 eV.", "Up to 8 eV, the mean ε₂ of the transitions between bands has local peaks of 15 at 4.2 eV and 13 at 5.7 eV. For light polarised along c, the ε₂ of the transitions between bands is already over 1 at 0.3 eV, the lowest energy that is looked at, so no onset is given. A clear window, in which it stays under 1 just above the plasmon, is looked for only where the plasmon lies under 5 eV.", "At 633 nm, by axis, ε is 0.79 + 12i across c and −8.5 + 17i along c. Depending on the polarisation, it reflects 43% across c and 63% along c, a contrast of 19 points by the unrounded values.", "Between 0.5 and 5 eV, a small sphere of it in water absorbs with its most prominent peak at 3.08 eV, where its cross-section for each volume is 28 μm² per μm³ and ε is −0.17 + 7.3i for the polarisation that absorbs most. By 5 eV that cross-section has risen further, to 55. The sphere's plasmon needs ε₁ near −3.5 and a small ε₂.", "From 1.89 eV to 3.09 eV, ε₁ is negative for one polarisation and positive for another, and that is the widest of several such stretches. But to count as hyperbolic it has to be larger in size than ε₂ in both, and no such range is 0.05 eV wide. Within that stretch it comes nearest at 2.28 eV, where ε is 3.4 + 12i across c and −4.9 + 12i along c."]}, "run_times": {"this_property": ["r²SCAN single point with independent-particle optics (9 atoms, 504 k-points, 61 empty bands, k·p interpolation between the k-points): 21 min on 4 vCPUs (Intel Xeon)."]}}